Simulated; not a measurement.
{"formula": "La2CuZn7", "space_group": "P-4m2", "property": "orbital make-up of the electronic states", "method": {"name": "r²SCAN, with Löwdin's projections of the states", "program": "our DFT code", "known_error": "In our tests on 61 crystals, our DFT code and VASP agreed within 0.05 eV on a centre and 1 point on a share nine times in ten, but another choice of orbitals often changes a share by 10 to 60% of itself, and typically moves a centre by 0.1 eV, or by 0.3 for an early metal's d and 0.7 for a metal's p."}, "notes": ["Our DFT code projects the states on free atoms' orbitals, made orthogonal by Löwdin's method, and our own script averages over energy, so counts and shares are approximate.", "A shell's centre is the mean energy of the middle 80% of its filled states, over all its element's atoms, and its marks are the means around their 10% and 90% points. Its count includes its share of the bonds, so a formally empty shell has one too.", "In our tests against measurement (in arXiv:1505.05245 and arXiv:2007.11150), r²SCAN put the d states of Zn and Cd 1.6 to 3.2 eV too high.", "Energies are from the Fermi level, and states are counted down to −12 eV, or −17 for La 5d and Zn 3d. A shell may have gaps between its marks, so its centre is a mean and needn't be a level. Weight in a distant band can pull a mark far out, and the centre too.", "Densities of states are of both spins, and are converged to about 5%, except beside narrow peaks and in dips. Those at the Fermi level are averaged over about 0.1 eV, so beside a steep edge they take in its tail.", "The d shell of La is wide enough to take in part of the neighbours' states, so its weight in the filled states and at the Fermi level can be too high.", "The f shell of La is empty in the free atom, so its count is mixed in from other states, and its weight in the filled states and at the Fermi level depends much on the projection."], "caution": "Some of these results are doubtful; see the notes after them.", "values": {"filled_shells": {"La 5d": {"electrons_per_atom": 2.9, "centre_eV": -1.92, "lower_mark_eV": -6.0, "upper_mark_eV": -0.2}, "La 4f": {"electrons_per_atom": 0.2, "centre_eV": -1.45, "lower_mark_eV": -5.0, "upper_mark_eV": -0.2}, "Cu 3d": {"electrons_per_atom": 9.8, "centre_eV": -3.03, "lower_mark_eV": -3.6, "upper_mark_eV": -2.4}, "Zn 3d": {"electrons_per_atom": 10.0, "centre_eV": -7.32, "lower_mark_eV": -7.8, "upper_mark_eV": -6.8}}, "states_at_the_fermi_level_per_eV_per_atom": 0.59, "mean_states_per_eV_per_atom_in_ranges_from_the_fermi_level": {"−1.5 to 0 eV": 0.52, "−0.3 to 0 eV": 0.68, "0 to 0.3 eV": 0.59, "0 to 1.5 eV": 0.41}, "shares_at_the_fermi_level_percent": {"La 5d": 50, "La 4f": 4, "Cu 3d": 2, "Zn 3d": 1, "the rest": 44}, "states_at_the_fermi_level_per_eV_per_atom_of_its_element": {"La 5d": 1.46, "La 4f": 0.11, "Cu 3d": 0.088, "Zn 3d": 0.01}}, "structure": {"cell": {"a": 4.419, "c": 9.748}, "sites": [["La", "2g", 0, 0.5, 0.2456], ["Cu", "1a", 0, 0, 0], ["Zn", "1b", 0.5, 0.5, 0], ["Zn", "1c", 0.5, 0.5, 0.5], ["Zn", "1d", 0, 0, 0.5], ["Zn", "2g", 0, 0.5, 0.6301], ["Zn", "2g", 0, 0.5, 0.8813]], "relaxed_in": "r²SCAN", "starting_structure": "a calculated one from the Alexandria database"}, "ground_state": {"method": "r²SCAN", "program": "our DFT code", "energy_above_hull_meV_per_atom": 30, "magnetic_order": "none"}, "notes_on_the_results": {"notes": ["Within 1.5 eV of the Fermi level the density of states, per eV and atom and averaged over about 0.1 eV, is highest (0.74) at −0.25 eV. It stays above half of that from −1.28 to +0.72 eV. Within 1.5 eV of the Fermi level it is lowest (0.26) at +1.40 eV.", "The rest of the states lies in shells that aren't named, such as most elements' outer s, or in no orbital, as between the atoms. At the Fermi level it is so large that the named shells are a poor description. Most metals' empty p shells aren't projected on, so their neighbours' counts and shares take in part of that weight."]}, "run_times": {"this_property": ["Our DFT code, r²SCAN single point with density of states (10 atoms, 256 k-points, 1,575-point k-mesh for the density of states): 39 s on 16 vCPUs (AMD EPYC)."]}}